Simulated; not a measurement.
{"formula": "SrAs2O6", "space_group": "C2/c", "property": "band gap", "method": {"name": "HSE06, without phonons or spin–orbit coupling, but for the values that name the coupling", "program": "dft", "known_error": "In our tests on crystals other than halides to which it gave 4 to 6 eV, HSE06 missed 14 measured band gaps by 0.4 eV on average, nearly always too narrow, and 28 edges of absorption by as much, either way."}, "structure": {"cell": {"a": 7.177, "b": 17.461, "c": 4.956, "beta": 131.12}, "sites": [["Sr", "4e", 0, 0.1477, 0.25], ["As", "4e", 0, 0.5346, 0.25], ["As", "4e", 0, 0.6906, 0.25], ["O", "8f", 0.1582, 0.2668, 0.6578], ["O", "8f", 0.1889, 0.4677, 0.621], ["O", "8f", 0.1931, 0.3829, 0.0587]], "relaxed_in": "r²SCAN", "starting_structure": "a guess, made by putting other elements into another crystal's structure, and relaxing or resizing it with learned potentials"}, "values": {"band_gap_eV": 4.86, "gap_type": "direct", "valence_top_at": "Γ", "conduction_bottom_at": "Γ", "least_direct_gap_eV": 4.86, "band_gap_with_spin_orbit_eV": 4.86}, "ground_state": {"method": "r²SCAN", "program": "dft", "energy_above_hull_meV_per_atom": 40, "band_gap_eV": 3.69, "magnetic_order": "none"}, "notes_on_the_results": {"notes": ["Spin–orbit coupling doesn't change the gap in r²SCAN on this structure, and so is taken not to change HSE06's.", "The remaining notes are on the crystal's structure and ground state.", "The crystal lies 40 meV per atom above another structure of this formula, one from the Materials Project in space group P6_3/mcm."]}, "run_times": {"this_property": ["HSE06 single point with band energies (18 atoms, 32 k-points, bands at 1 k-point): 13 s on 16 vCPUs (AMD EPYC).", "r²SCAN+SOC single point with band energies (18 atoms, 40 k-points, with a search for the band edges over many further k-points): 21 s on 16 vCPUs (AMD EPYC).", "Together these used 9.1 vCPU-minutes.", "Of these, the runs added for a study of the band edges with spin–orbit coupling (methods run: r²SCAN+SOC) used 5.6 vCPU-minutes.", "A calculation may also rest on runs that weren't added for it."]}}